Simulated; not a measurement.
{"formula": "MnFe2B4", "space_group": "Immm", "property": "optical response and colour of a metal", "method": {"name": "r²SCAN", "program": "dft", "known_error": "In our tests on 21 metals, its reflectance near 633 nm missed the measured one by 4 percentage points in the median, but by 19 to 28 in copper, TiN and AuAl₂, and in an earlier test by 38 in VN."}, "notes": ["The spectrum is that of independent particles, without local fields or spin–orbit coupling. The free electrons' damping isn't calculated, but taken as 0.1 eV. The transitions between bands are smeared by 0.1 eV, and their lifetimes, which would smooth peaks and dips, are left out.", "A reflectance is a flat surface's at normal incidence, and the colour is that of its mirror reflection in daylight. They and ε are means over polarisations. The film is free-standing and has that mean ε, and the sunlight is AM1.5G. The sphere is far smaller than the wavelength, and a value for a range is a mean over photon energy.", "These are the figures of the magnetic order that is given, and can change much with that order. The plasma energy and colour can be far off if the moments are false. Its magnetic order, with its orbitals, has less symmetry than the structure, and so adds to any difference between polarisations. Domains, or warmth, would average that part out.", "The lowest plasmon is taken as the first energy at which ε₁ rises through zero with an ε₂ under 2, or under 5 if that zero is sharp.", "The remaining notes are on the crystal's structure and ground state.", "r²SCAN puts the magnetic metals Cr, Fe and Co too low in energy beside many of their compounds, so one that has been made can seem unstable, most of all where that element is among its competing phases.", "r²SCAN can give a metal moments that are too large, or that the real one lacks, and can choose the wrong order."], "caution": "The crystal's structure or ground state is in some doubt; see the notes after the results.", "structure": {"cell": {"a": 2.916, "b": 2.962, "c": 12.841}, "sites": [["Mn", "2a", 0, 0, 0], ["Fe", "4j", 0.5, 0, 0.3146], ["B", "4i", 0, 0, 0.4327], ["B", "4j", 0.5, 0, 0.1422]], "relaxed_in": "r²SCAN", "starting_structure": "a calculated one from the Alexandria database"}, "values": {"unscreened_plasma_energy_of_free_electrons_eV": 2.76, "polarisation_of_plasmon_and_onset": "along a", "lowest_plasmon_eV": null, "interband_onset_eV": null, "reflectance_percent": {"450 nm": 46, "550 nm": 54, "633 nm": 55, "650 nm": 54}, "permittivity_at_633_nm": {"ε1": 4.2, "ε2": 24}, "interband_ε2": {"0.5 eV": 53, "0.75 eV": 41, "1 eV": 31, "1.25 eV": 25, "1.5 eV": 26, "2 eV": 24, "3 eV": 12, "5 eV": 8.0}, "colour_CIELAB": {"L*": 79, "a*": -2, "b*": 7, "C*": 7}, "sunlight_absorbed_by_an_opaque_piece_percent": 46, "daylight_through_a_10_nm_film_percent": 21, "width_of_hyperbolic_range_eV": null, "absorption_of_a_small_sphere_in_water_um2_per_um3": {"400 to 700 nm": 15, "700 to 1350 nm": 4.7}, "mean_interband_ε2_from_800_to_2500_nm": 34}, "ground_state": {"method": "r²SCAN", "program": "dft", "energy_above_hull_meV_per_atom": 31, "magnetic_order": "antiferromagnetic"}, "notes_on_the_results": {"notes": ["The free electrons' plasma energy is 2.76 eV (3.4 along a, 2.6 along b and 2.2 along c). The plasmon is given for light polarised along a, where the crystal conducts best. That polarisation's ε₁ first rises through zero at 0.94 eV, but with an ε₂ of 31 that is too damped to count as a plasmon. That polarisation has no plasmon up to 24 eV.", "For light polarised along a, the ε₂ of the transitions between bands is already over 1 at 0.3 eV, the lowest energy that is looked at, so no onset is given.", "At 633 nm, depending on the polarisation, the reflectance runs from 53 to 56%, a contrast of 3 points.", "The absorption of a small sphere of it in water has no strong, clear peak between 0.5 and 5 eV, but rises to 45 μm² per μm³ by 5 eV. The sphere's plasmon needs ε₁ near −3.5 and a small ε₂.", "From 7.16 eV to 8 eV, the highest that is looked at, ε₁ is negative for one polarisation and positive for another, and that is the widest of several such stretches. But to count as hyperbolic it has to be larger in size than ε₂ in both, and no such range is 0.05 eV wide. Within that stretch it comes nearest at 7.72 eV, where ε is −1.9 + 8.3i along a, 1.1 + 8.5i along b and 2.0 + 7.4i along c.", "The order of its spins splits polarisations that the structure makes alike, so its contrast between polarisations and any hyperbolic range may owe something to that order, and aren't given as values.", "The remaining notes are on the crystal's structure and ground state.", "In its magnetic order, a distortion strains the crystal by up to 0.3% and shifts atoms by up to 0.03 Å, which is averaged out in the structure that is given."]}, "run_times": {"this_property": ["r²SCAN single point with independent-particle optics (14 atoms, 972 k-points, 71 empty bands, spin-polarised): 37 min on 16 vCPUs (AMD EPYC)."]}}